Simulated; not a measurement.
{"film": "organosilicate glass (SiCOH) with CH₂ as a quarter of its bridges", "guest": "Nb", "method": "Plane-wave PAW DFT in our DFT code, at Γ, in fixed periodic cells with one added atom of the guest. Many starts were proposed by a learned potential, and r²SCAN found every structure here, with a cutoff of 330 eV, coarse grids and a held total spin. Energies are single points at those structures, with a free spin and the program's search for lower electronic states, in r²SCAN, r²SCAN+rVV10 and PBEsol at 570 eV, and in HSE06 and DD-PBE0 at 510 eV. (The cutoffs are smooth, and the program's warnings quote their upper ends, 10% higher.) Another method may prefer another site, spin or path than r²SCAN's. DD-PBE0 is PBE0 with 1/ε∞ of exact exchange, here 0.44. A full shell with a wide gap was tested for a magnetic state only in r²SCAN. There is no spin–orbit coupling, and no thermal or zero-point term. A cell's highest filled and lowest empty Kohn–Sham levels are given where they lie at the guest, shifted for its images, which can put them outside the gap.", "cells": "The film is modelled by 5 periodic cells, with no surface, which were chosen from 12 for a low energy and a wide gap. Each was built from chosen groups, with no dangling bond, by Wooten, Winer and Weaire's bond switching on our own rough springs, at a chosen 1.75 g/cm³, so its chemistry is assumed, and a deposited film has more defects. The learned potential PET-MAD-S 1.6 then relaxed each, with or without a brief anneal, and kept whichever of 50 or more local disturbances lowered it, and r²SCAN+rVV10 relaxed it to zero stress. This record uses 3 of them.", "check_against_measurements": "We found no measured energy of solution or charge level to check these against. Ten ions' bonds in silica, two silicate glasses and As₂Se₃ were a mean of 3.7% from those in X-ray absorption, and mostly too long, which missed our mark of 3%. The measured ions have compensating charges nearby, which these lack, and six are in a glass of another composition.", "known_errors": "Cells scatter by a median 0.14 eV, and in 10 trials another seed's first search moved the stablest energy by a mean of 0.15 eV (each about 6% of a typical one), and at worst by 0.65 eV. In cells four times as large, 9 energies at charge +1 moved by a mean of 0.02 eV (about 1%), 16 at +2 by 0.10 eV (2%), and 10 at higher charges by 0.25 eV (5%), and at worst by 0.53 eV. About a tenth of charged sites have a potential that is centred away from the guest, and can be further off. VASP's r²SCAN, at the same structures, differed from 21 energies of solution by a mean of 0.04 eV (1.5%). A search twice as hard found a site over 0.1 eV lower for 16 of 81 charges, and ended that much higher for 3. Real films have rarer and deeper sites, and other defects, than a few small cells do, and their density may differ.", "film_alone": {"atoms_in_a_cell": {"Si": 32, "C": 16, "O": 48, "H": 32}, "density_g_per_cm3": 1.85, "r²SCAN_permittivity_at_Γ_as_a_median_of_three_cells": {"static": 3.51, "optical": 2.25}, "gap_at_Γ_eV": {"r²SCAN": 5.6, "r²SCAN+rVV10": 5.43, "PBEsol": 5.04, "HSE06": 6.34, "DD-PBE0": 8.67}}, "definitions": "An energy of solution is that of moving one atom from its own crystal (bcc Nb, relaxed in each semilocal method on a dense mesh), or from the vacuum, to the lowest site found in a cell. Any electrons go to or from the middle of that method's gap. A real contact sets another Fermi level, and each eV higher adds the charge × 1 eV, so a negative energy needn't mean that the metal dissolves. A charge is the whole cell's, and needn't be the guest's oxidation state. Its images are corrected by Kumagai and Oba's scheme. Charges from 0 to +3 were tried. A learned potential relaxed over 100 starts in a cell, in its voids and its bonds, and at each charge r²SCAN relaxed the lowest few and some others. In cell 3 r²SCAN also started from low sites found there for Ti, Y and Ir. The guest replaces no atom, so a slow reaction with the film could end lower. A charge has values only if r²SCAN leaves no loose electron, hole or spin in the film in at least half of the cells, though the film's own bonds may take up or give a pair of electrons. A level under 0 or over the gap lies in a band. Two of the film's atoms count as bonded up to 0.33 Å over their covalent radii's sum, unless both are Si, Ge, B or P and they share two or more N, O or C neighbours. A bond is listed as broken or made only if their distance also changes by over 0.5 Å, and a metal's contacts with metals, Si or Ge aren't listed.", "stablest_charge_at_mid-gap": {"r²SCAN": "+1", "r²SCAN+rVV10": "+1", "PBEsol": "+1", "HSE06": "+1", "DD-PBE0": "+1"}, "its_mean_energy_of_solution_eV": {"from_its_crystal": {"r²SCAN": 3.55, "r²SCAN+rVV10": 3.45, "PBEsol": 4.19}, "from_the_free_atom": {"r²SCAN": -2.87, "r²SCAN+rVV10": -3.32, "PBEsol": -3.51, "HSE06": -2.81, "DD-PBE0": -2.88}}, "references'_moments_μB": {"the_free_atom": 5.0}, "mean_charge_levels_over_the_valence_edge_eV": {"r²SCAN": {"+3/+2": -0.26, "+2/+1": 1.31, "+1/0": 3.22}, "r²SCAN+rVV10": {"+3/+2": -0.25, "+2/+1": 1.33, "+1/0": 3.22}, "PBEsol": {"+3/+2": -0.1, "+2/+1": 1.02, "+1/0": 2.95}, "HSE06": {"+3/+2": 0.31, "+2/+1": 1.97, "+1/0": 3.91}, "DD-PBE0": {"+3/+2": 1.49, "+2/+1": 3.49, "+1/0": 5.43}}, "methods_agree_on": {"the_stablest_charge": true, "the_sign_from_its_crystal": true, "the_sign_from_the_free_atom": true}, "by_charge": {"0": {"mean_from_its_crystal_eV": {"r²SCAN": 3.97, "r²SCAN+rVV10": 3.95, "PBEsol": 4.63}, "mean_from_the_free_atom_eV": {"r²SCAN": -2.45, "r²SCAN+rVV10": -2.81, "PBEsol": -3.07, "HSE06": -2.07, "DD-PBE0": -1.79}, "r²SCAN_lowest_sites": {"cell 1": {"from_its_crystal_eV": 4.06, "film's_bonds_changed": {"broken": {"C–H": 2}}, "neighbours_Å": "H 1.77, H 1.77, C 1.95, O 2.41, O 2.45", "guest's_Bader_charge_e": 1.75, "cell's_moment_μB": 1.0, "guest's_Hirshfeld_moment_μB": 0.91, "highest_filled_level": {"over_the_film's_valence_edge_eV": 2.6, "share_on_the_guest": 0.67}, "lowest_empty_level": {"over_the_film's_valence_edge_eV": 4.45, "share_on_the_guest": 0.55}, "atoms_within_3.6_Å_of_the_guest_xyz": "H -0.20 -1.45 1.00; H 1.57 0.46 0.68; C 0.52 -0.66 -1.76; O -0.70 2.05 1.04; O -2.39 0.32 0.44; H 0.78 2.32 -1.31; H -0.64 -0.10 2.88; Si -2.26 1.98 0.42; Si -0.09 -2.35 -2.04; Si 0.97 0.54 -3.04; C 0.43 2.22 -2.35; O -1.69 -2.47 -1.63; O -2.18 2.56 -1.08; Si -0.28 2.32 2.67"}, "cell 2": {"from_its_crystal_eV": 3.92, "film's_bonds_changed": {"broken": {"C–H": 2}}, "neighbours_Å": "H 1.75, H 1.80, C 1.92, O 2.22", "guest's_Bader_charge_e": 1.73, "cell's_moment_μB": 1.0, "guest's_Hirshfeld_moment_μB": 0.91, "highest_filled_level": {"over_the_film's_valence_edge_eV": 2.46, "share_on_the_guest": 0.65}, "lowest_empty_level": {"over_the_film's_valence_edge_eV": 4.25, "share_on_the_guest": 0.55}, "atoms_within_3.6_Å_of_the_guest_xyz": "H 1.26 -0.70 1.00; H -1.50 -0.98 0.20; C -0.08 1.61 1.03; O 1.51 0.09 -1.62; O 1.11 -2.41 -1.37; Si 0.62 3.00 0.08; O 0.92 2.60 -1.50; Si 2.30 -1.39 -1.73; Si 1.23 1.46 -2.59; Si -0.89 2.02 2.62; H -1.39 -0.34 3.13; H 0.29 -1.45 3.20"}, "cell 3": {"from_its_crystal_eV": 3.94, "film's_bonds_changed": {"broken": {"Si–O": 1, "C–H": 2}, "made": {"Si–H": 1, "C–H": 1}}, "neighbours_Å": "O 1.98, C 2.23, O 2.33, O 2.45", "guest's_Bader_charge_e": 1.4, "cell's_moment_μB": 3.0, "guest's_Hirshfeld_moment_μB": 2.46, "highest_filled_level": {"over_the_film's_valence_edge_eV": 3.74, "share_on_the_guest": 0.75}, "lowest_empty_level": {"over_the_film's_valence_edge_eV": 5.25, "share_on_the_guest": 0.67}, "atoms_within_3.6_Å_of_the_guest_xyz": "O 0.30 1.80 0.77; C -1.11 -1.05 1.63; O -0.13 -0.72 -2.21; O 1.87 0.60 -1.46; H -1.14 -0.14 2.24; Si 1.36 -0.22 -2.81; O -2.70 -0.31 -1.79; O 1.35 -2.56 1.58; Si -0.01 -2.23 2.43; Si -0.23 3.28 0.51; Si -1.64 -0.85 -2.89"}}}, "+1": {"mean_from_its_crystal_eV": {"r²SCAN": 3.55, "r²SCAN+rVV10": 3.45, "PBEsol": 4.19}, "mean_from_the_free_atom_eV": {"r²SCAN": -2.87, "r²SCAN+rVV10": -3.32, "PBEsol": -3.51, "HSE06": -2.81, "DD-PBE0": -2.88}, "r²SCAN_lowest_sites": {"cell 1": {"from_its_crystal_eV": 3.43, "charge_correction_in_that_eV": 0.43, "film's_bonds_changed": {"broken": {"C–H": 1}}, "neighbours_Å": "H 1.75, O 2.15, C 2.26, O 2.28, O 2.30, O 2.40", "guest's_Bader_charge_e": 1.73, "cell's_moment_μB": 2.0, "guest's_Hirshfeld_moment_μB": 1.63, "highest_filled_level": {"over_the_film's_valence_edge_eV": 1.85, "share_on_the_guest": 0.66}, "lowest_empty_level": {"over_the_film's_valence_edge_eV": 3.49, "share_on_the_guest": 0.57}, "atoms_within_3.6_Å_of_the_guest_xyz": "H -0.48 1.66 -0.32; O -0.09 -0.75 2.01; C 1.92 -0.84 -0.83; O -0.18 -0.01 -2.27; O 1.75 1.07 1.03; O -2.19 -0.71 0.68; H 2.11 -1.81 -0.36; Si 1.23 -0.95 -2.47; Si -1.74 -0.61 2.29; Si 2.91 0.48 -0.08; Si 1.54 2.64 1.55; O 0.19 2.62 2.41; Si 1.02 -0.94 3.29; Si -1.26 0.72 -3.29"}, "cell 2": {"from_its_crystal_eV": 3.84, "charge_correction_in_that_eV": 0.45, "film's_bonds_changed": {"broken": {"C–H": 1}}, "neighbours_Å": "H 1.75, C 2.18, O 2.28, O 2.38, O 2.39", "guest's_Bader_charge_e": 1.7, "cell's_moment_μB": 2.0, "guest's_Hirshfeld_moment_μB": 1.71, "highest_filled_level": {"over_the_film's_valence_edge_eV": 1.26, "share_on_the_guest": 0.68}, "lowest_empty_level": {"over_the_film's_valence_edge_eV": 2.66, "share_on_the_guest": 0.67}, "atoms_within_3.6_Å_of_the_guest_xyz": "H -1.14 1.31 0.15; C 1.87 0.89 -0.69; O 0.63 -0.45 2.14; O -1.85 -1.42 -0.47; O -0.73 -0.12 -2.27; H 1.79 1.62 0.15; H 1.46 -2.21 -0.32; C 2.26 -1.92 0.38; Si -2.07 -1.10 -2.09; Si 1.53 -1.89 2.07; Si 3.17 -0.42 -0.35"}, "cell 3": {"from_its_crystal_eV": 3.38, "charge_correction_in_that_eV": 0.46, "film's_bonds_changed": {"broken": {"Si–O": 1, "C–H": 1}, "made": {"Si–H": 1}}, "neighbours_Å": "O 1.89, C 2.17, O 2.23, O 2.34, O 2.74", "guest's_Bader_charge_e": 1.87, "cell's_moment_μB": 2.0, "guest's_Hirshfeld_moment_μB": 1.68, "highest_filled_level": {"over_the_film's_valence_edge_eV": 1.53, "share_on_the_guest": 0.72}, "lowest_empty_level": {"over_the_film's_valence_edge_eV": 3.33, "share_on_the_guest": 0.67}, "atoms_within_3.6_Å_of_the_guest_xyz": "O 0.61 1.62 0.77; C -0.59 -1.09 1.78; O 0.45 -0.87 -2.01; O -1.85 -0.28 -1.40; H -0.62 -0.19 2.42; O 2.44 0.35 -1.20; Si -1.06 -0.96 -2.71; Si 1.98 -0.40 -2.58; Si 0.29 3.21 0.66; Si -2.34 -1.68 1.80; O -2.46 2.21 -0.97; Si 0.55 -2.28 2.57; Si -3.12 0.82 -1.45; O 1.91 -2.50 1.72"}}}, "+2": {"mean_from_its_crystal_eV": {"r²SCAN": 5.04, "r²SCAN+rVV10": 4.83, "PBEsol": 5.69}, "mean_from_the_free_atom_eV": {"r²SCAN": -1.38, "r²SCAN+rVV10": -1.93, "PBEsol": -2.01, "HSE06": -1.61, "DD-PBE0": -2.04}, "r²SCAN_lowest_sites": {"cell 1": {"from_its_crystal_eV": 4.73, "charge_correction_in_that_eV": 1.71, "film's_bonds_changed": "none", "neighbours_Å": "H 2.26, O 2.28, O 2.33, O 2.33, O 2.42, O 2.46", "guest's_Bader_charge_e": 1.56, "cell's_moment_μB": 3.0, "guest's_Hirshfeld_moment_μB": 2.49, "highest_filled_level": {"over_the_film's_valence_edge_eV": 0.09, "share_on_the_guest": 0.79}, "lowest_empty_level": {"over_the_film's_valence_edge_eV": 2.62, "share_on_the_guest": 0.69}, "atoms_within_3.6_Å_of_the_guest_xyz": "H -1.27 1.68 -0.83; O 0.40 -2.00 1.01; O 1.74 1.54 0.07; O -0.74 -0.88 -2.02; O -1.92 -1.20 0.85; O 0.71 0.82 2.21; C -0.76 1.92 -1.79; H 0.12 2.52 -1.57; Si -0.97 -2.02 1.96; Si -0.44 0.49 -2.95; Si 1.51 2.14 1.61; O -2.50 1.27 1.31; O 0.72 -2.87 -1.50; Si -3.22 -0.15 0.96; Si 1.02 -3.26 0.03; O -0.73 -1.05 3.23; Si -0.48 -2.47 -2.51; O 1.07 0.26 -3.42"}, "cell 2": {"from_its_crystal_eV": 5.56, "charge_correction_in_that_eV": 1.74, "film's_bonds_changed": "none", "neighbours_Å": "O 2.21, O 2.27, O 2.33, O 2.34, O 2.69", "guest's_Bader_charge_e": 1.56, "cell's_moment_μB": 3.0, "guest's_Hirshfeld_moment_μB": 2.59, "highest_filled_level": {"over_the_film's_valence_edge_eV": -0.48, "share_on_the_guest": 0.81}, "lowest_empty_level": {"over_the_film's_valence_edge_eV": 1.67, "share_on_the_guest": 0.75}, "atoms_within_3.6_Å_of_the_guest_xyz": "O 1.39 1.06 -1.36; O -2.11 0.64 -0.55; O 0.40 -1.14 -1.99; O -1.11 1.39 1.52; O 2.63 -0.55 0.18; Si 0.72 0.33 -2.76; H 0.95 -2.83 0.31; Si -2.50 1.70 0.66; Si 2.94 0.83 -0.70; Si -2.40 0.70 -2.23; C -0.85 1.30 -3.04; O 1.11 2.15 2.45; Si 0.78 -2.79 -2.13"}, "cell 3": {"from_its_crystal_eV": 4.82, "charge_correction_in_that_eV": 1.72, "film's_bonds_changed": "none", "neighbours_Å": "H 2.14, O 2.22, O 2.26, O 2.27, O 2.36, O 2.41", "guest's_Bader_charge_e": 1.58, "cell's_moment_μB": 3.0, "guest's_Hirshfeld_moment_μB": 2.4, "highest_filled_level": {"over_the_film's_valence_edge_eV": 0.34, "share_on_the_guest": 0.73}, "lowest_empty_level": {"over_the_film's_valence_edge_eV": 2.62, "share_on_the_guest": 0.57}, "atoms_within_3.6_Å_of_the_guest_xyz": "H -1.23 1.34 1.12; O -0.32 0.64 -2.10; O 1.08 -0.65 1.88; O 1.08 -1.73 -1.00; O -1.28 -1.97 -0.25; O 1.37 1.83 -0.74; C -1.40 0.79 2.08; Si -0.23 -0.43 2.89; Si 1.19 1.36 -2.35; Si 0.03 -2.91 -0.58; O 3.12 -0.66 0.19; Si 2.69 -1.28 -1.26; Si -1.90 0.83 -2.60; Si 2.75 -0.80 1.76; O -2.71 1.48 -1.36; H -1.42 1.66 2.75; O -3.38 -0.77 0.62; C 2.50 0.04 -2.55"}}}, "+3": {"mean_from_its_crystal_eV": {"r²SCAN": 8.1, "r²SCAN+rVV10": 7.79, "PBEsol": 8.31}, "mean_from_the_free_atom_eV": {"r²SCAN": 1.68, "r²SCAN+rVV10": 1.03, "PBEsol": 0.61, "HSE06": 1.26, "DD-PBE0": 0.81}, "r²SCAN_lowest_sites": {"cell 1": {"from_its_crystal_eV": 7.86, "charge_correction_in_that_eV": 4.01, "film's_bonds_changed": "none", "neighbours_Å": "O 2.16, O 2.20, O 2.22, O 2.27, O 2.38, O 2.44, O 2.64", "guest's_Bader_charge_e": 2.1, "cell's_moment_μB": 2.0, "guest's_Hirshfeld_moment_μB": 1.7, "highest_filled_level": {"over_the_film's_valence_edge_eV": -2.2, "share_on_the_guest": 0.73}, "lowest_empty_level": {"over_the_film's_valence_edge_eV": -0.01, "share_on_the_guest": 0.71}, "atoms_within_3.6_Å_of_the_guest_xyz": "O 0.43 0.57 2.04; O 1.25 0.20 -1.80; O 0.77 2.07 0.22; O -1.48 1.55 -0.75; O -1.81 -0.16 1.54; O 2.33 -0.69 0.24; O -0.61 -2.36 -1.01; Si -0.34 2.78 -0.81; Si 2.49 -0.92 -1.41; Si 1.20 2.07 1.85; Si -0.93 0.13 2.93; O -3.43 -0.12 -0.42; Si -3.21 -0.96 0.96; O 0.31 2.66 -2.27; O 1.90 -2.37 -1.77; Si 1.37 1.57 -2.89"}, "cell 2": {"from_its_crystal_eV": 8.8, "charge_correction_in_that_eV": 3.95, "film's_bonds_changed": "none", "neighbours_Å": "O 2.20, O 2.20, H 2.29, O 2.29, O 2.30, O 2.36, H 2.53", "guest's_Bader_charge_e": 2.03, "cell's_moment_μB": 2.0, "guest's_Hirshfeld_moment_μB": 1.65, "highest_filled_level": {"over_the_film's_valence_edge_eV": -2.45, "share_on_the_guest": 0.69}, "lowest_empty_level": {"over_the_film's_valence_edge_eV": -0.35, "share_on_the_guest": 0.68}, "atoms_within_3.6_Å_of_the_guest_xyz": "O 0.10 0.09 -2.19; O 1.57 1.15 1.01; H -1.42 -1.67 -0.64; O 1.94 -0.79 -0.93; O 0.68 -2.06 0.76; O -0.29 2.33 -0.19; H -1.66 -0.40 1.87; C -2.12 -1.04 -1.23; C -2.21 0.46 1.45; H -1.65 1.39 1.60; Si 2.25 -1.92 0.22; Si 1.76 -0.11 -2.43; Si 0.83 2.73 1.03; Si -3.04 0.37 -0.28; Si -1.34 -0.60 -2.85; O -2.72 1.87 -0.87; O 3.02 -1.10 1.34; Si -1.54 2.93 -1.18; H -1.90 -2.40 1.75; Si 3.06 0.47 1.69"}, "cell 3": {"from_its_crystal_eV": 7.63, "charge_correction_in_that_eV": 3.76, "film's_bonds_changed": "none", "neighbours_Å": "O 2.12, O 2.19, H 2.21, O 2.25, O 2.30, O 2.33, O 2.77", "guest's_Bader_charge_e": 2.07, "cell's_moment_μB": 2.0, "guest's_Hirshfeld_moment_μB": 1.67, "highest_filled_level": {"over_the_film's_valence_edge_eV": -1.97, "share_on_the_guest": 0.71}, "lowest_empty_level": {"over_the_film's_valence_edge_eV": -0.44, "share_on_the_guest": 0.68}, "atoms_within_3.6_Å_of_the_guest_xyz": "O 0.03 0.36 -2.09; O 1.23 -1.67 -0.73; H -1.06 1.39 1.36; O 1.25 -0.64 1.76; O -1.12 -2.01 -0.13; O 1.45 1.71 -0.64; C -1.24 0.62 2.15; O -2.16 1.27 -1.19; Si 0.02 -0.58 2.91; Si 0.22 -2.95 -0.39; Si 1.49 1.23 -2.29; Si -1.57 0.63 -2.59; Si 2.88 -1.39 -1.14; O -3.26 -0.92 0.75; H -1.22 1.36 2.98; O 3.41 -0.73 0.25; Si 2.95 -0.87 1.80"}}}}, "run_times": ["the guest's starting places, by geometry alone, 3 runs: 10 to 12 s each on 4 vCPUs (AMD EPYC 9755).", "relaxations with a learned potential, and not DFT, 24 runs (129 atoms): 6 to 29 s each on one shared H100.", "relaxations at each charge, in r²SCAN at the searches' cutoff, in our DFT code, 3 runs (129 atoms): 222 to 291 s each on one H100.", "relaxations at each charge, in r²SCAN at the searches' cutoff, in our DFT code, 7 runs (129 atoms): 564 to 1,964 s each on 4 vCPUs (AMD EPYC, AMD EPYC 9755, Intel Xeon).", "single points in r²SCAN, then r²SCAN+rVV10, then PBEsol, with the search for lower states, in our DFT code, 15 runs (128 to 129 atoms): 62 to 406 s each on 8 vCPUs (AMD EPYC, AMD EPYC 9755).", "single points in HSE06, then DD-PBE0, with the search for lower states, in our DFT code, 3 runs (128 atoms): 14 to 16 s each on one H200.", "relaxations of the film with the guest taken out, in r²SCAN at the searches' cutoff, in our DFT code, 5 runs (128 atoms): 141 to 1,002 s each on 4 vCPUs (AMD EPYC, AMD EPYC 9755, Intel Xeon).", "single points in HSE06, then DD-PBE0, with the search for lower states, in our DFT code, 12 runs (129 atoms): 30 to 62 s each on one H100.", "single points in r²SCAN, with the search for lower states, in our DFT code, 3 runs (128 atoms): 49 to 215 s each on 8 vCPUs (AMD EPYC, AMD EPYC 9755, Intel Xeon).", "the free atom in r²SCAN, in our DFT code (1 atoms): 62 s on 8 vCPUs (AMD EPYC).", "the free atom in r²SCAN+rVV10, in our DFT code (1 atoms): 88 s on 8 vCPUs (AMD EPYC).", "the free atom in PBEsol, in our DFT code (1 atoms): 135 s on 8 vCPUs (AMD EPYC).", "the free atom in HSE06, in our DFT code (1 atoms): 79 s on 8 vCPUs (AMD EPYC).", "the free atom in DD-PBE0, in our DFT code (1 atoms): 175 s on 8 vCPUs (AMD EPYC 9755).", "the guest's own crystal, relaxed in r²SCAN, in our DFT code (1 atoms): 11 s on 8 vCPUs (AMD EPYC).", "the guest's own crystal, relaxed in r²SCAN+rVV10, in our DFT code (1 atoms): 13 s on 8 vCPUs (AMD EPYC).", "the guest's own crystal, relaxed in PBEsol, in our DFT code (1 atoms): 10 s on 8 vCPUs (AMD EPYC)."]}